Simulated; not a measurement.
{"formula": "YTa3O9", "space_group": "P1", "property": "orbital make-up of the electronic states", "method": {"name": "r²SCAN, with Löwdin's projections of the states", "program": "our DFT code", "known_error": "In our tests on 61 crystals, our DFT code and VASP agreed within 0.05 eV on a centre and 1 point on a share nine times in ten, but another choice of orbitals often changes a share by 10 to 60% of itself, and typically moves a centre by 0.1 eV, or by 0.3 for an early metal's d and 0.7 for a metal's p."}, "notes": ["Our DFT code projects the states on free atoms' orbitals, made orthogonal by Löwdin's method, and our own script averages over energy, so counts and shares are approximate.", "A shell's centre is the mean energy of the middle 80% of its filled states, over all its element's atoms, and its marks are the means around their 10% and 90% points. Its count includes its share of the bonds, so a formally empty shell has one too.", "What a shell has below the lowest energy that is counted, as in the 2s bands of N, O and F, is left out, so its count can be short.", "Energies are from the valence-band top, and states are counted down to −12 eV. A shell may have gaps between its marks, so its centre is a mean and needn't be a level. Weight in a distant band can pull a mark far out, and the centre too.", "The shares of the highest filled and the lowest empty state are means over any states that are degenerate with them. Those within 0.3 eV can differ, since a flatter band nearby can outweigh that state.", "The rest of the states lies in shells that aren't named, such as most elements' outer s, or in no orbital, as between the atoms. Most metals' empty p shells aren't projected on, so their neighbours' counts and shares take in part of that weight.", "The d shell of Y is wide enough to take in part of the neighbours' states, so its weight in the filled states can be too high.", "These states are calculated without spin–orbit coupling, which would split Ta 5d.", "The remaining notes are on the crystal's structure and ground state.", "In a wide-gap oxide of Ti, V, Nb, Ta, Mo or W, the gap in r²SCAN is typically 0 to 15% below the measured edge of absorption, by our tests."], "caution": "The crystal's structure or ground state is in some doubt; see the notes after the results.", "values": {"filled_shells": {"Y 4d": {"electrons_per_atom": 1.1, "centre_eV": -2.8, "lower_mark_eV": -4.9, "upper_mark_eV": -0.8}, "Ta 5d": {"electrons_per_atom": 2.3, "centre_eV": -3.82, "lower_mark_eV": -5.3, "upper_mark_eV": -1.9}, "O 2p": {"electrons_per_atom": 4.9, "centre_eV": -2.36, "lower_mark_eV": -4.8, "upper_mark_eV": -0.5}}, "shares_within_0.3_eV_of_the_valence_band_top_percent": {"O 2p": 96, "Ta 5d": 1, "Y 4d": 1, "the rest": 1}, "shares_within_0.3_eV_of_the_conduction_band_bottom_percent": {"Ta 5d": 89, "O 2p": 7, "Y 4d": 1, "the rest": 3}, "shares_of_the_highest_filled_state_percent": {"O 2p": 97, "Ta 5d": 1, "Y 4d": 1, "the rest": 1}, "shares_of_the_lowest_empty_state_percent": {"Ta 5d": 94, "O 2p": 3, "Y 4d": 1, "the rest": 2}}, "structure": {"cell": {"a": 5.415, "b": 8.718, "c": 8.772, "alpha": 66.35, "beta": 72.02, "gamma": 72.33}, "sites": [["Y", "1a", 0, 0, 0], ["Y", "1a", 0.3315, 0.3256, 0.0008], ["Ta", "1a", 0.0809, 0.6015, 0.2539], ["Ta", "1a", 0.2448, 0.77, 0.7521], ["Ta", "1a", 0.4, 0.9308, 0.2701], ["Ta", "1a", 0.5833, 0.1103, 0.737], ["Ta", "1a", 0.7252, 0.2799, 0.2524], ["Ta", "1a", 0.8971, 0.452, 0.741], ["O", "1a", 0.011, 0.5223, 0.5004], ["O", "1a", 0.0637, 0.1196, 0.1872], ["O", "1a", 0.1182, 0.5656, 0.7926], ["O", "1a", 0.1219, 0.7132, 0.0014], ["O", "1a", 0.1896, 0.2438, 0.8113], ["O", "1a", 0.2336, 0.8036, 0.2113], ["O", "1a", 0.2676, 0.8567, 0.5075], ["O", "1a", 0.3841, 0.9445, 0.7834], ["O", "1a", 0.4327, 0.4721, 0.2425], ["O", "1a", 0.4975, 0.1366, 0.2618], ["O", "1a", 0.5501, 0.0528, 0.0021], ["O", "1a", 0.5971, 0.6412, 0.7435], ["O", "1a", 0.6628, 0.1905, 0.4962], ["O", "1a", 0.6677, 0.3165, 0.741], ["O", "1a", 0.7405, 0.3536, 0.999], ["O", "1a", 0.7431, 0.7902, 0.2576], ["O", "1a", 0.9167, 0.9646, 0.7592], ["O", "1a", 0.9763, 0.425, 0.2169]], "relaxed_in": "r²SCAN", "starting_structure": "a calculated one from the Alexandria database"}, "ground_state": {"method": "r²SCAN", "program": "our DFT code", "energy_above_hull_meV_per_atom": 46, "magnetic_order": "none"}, "notes_on_the_results": {"notes": ["The remaining notes are on the crystal's structure and ground state.", "Another structure of this formula, one from the Materials Project in space group P2_1/m, lies 45 meV per atom below the crystal."]}, "run_times": {"this_property": ["Our DFT code, r²SCAN single point with density of states (26 atoms, 80 k-points, 539-point k-mesh for the density of states): 2.9 min on 16 vCPUs (AMD EPYC)."]}}